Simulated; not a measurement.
{"title": "Dissociative adsorption, on bare Ru(0001): WCl₅ dissociates at its bond to Cl", "sort": "dissociative adsorption", "process": "Steps of this sort occur in chemical vapour and atomic layer deposition. These molecules and this surface are one of many combinations that were calculated for comparison, and need not be a working process.", "equation": "WCl₅ → WCl₄* + Cl*", "notation": "A star marks what is bound to the surface.", "surface": "bare Ru(0001)", "molecules": ["WCl₅, tungsten pentachloride"], "series": [{"series": "on several surfaces: WCl₅ dissociates at its bond to Cl", "what_changes": "the surface", "here": "bare Ru(0001)"}, {"series": "on bare Ru(0001): MCl₅ dissociates at its bond to Cl", "what_changes": "the central atom M", "here": "W"}, {"series": "on bare Ru(0001): WCl₅ loses one Cl after another, the first as it arrives from the gas", "what_changes": "the number of ligands already lost", "here": 0}], "method": {"slab": "The slab was cut from the bulk crystal, with 4 atomic layers. The lowest 2 are held at the bulk's places. The cell has r²SCAN+rVV10's own lattice constants. For this record DFT relaxed all but the 32 held atoms of the slab's 64 (Ru₆₄), in a periodic cell of 10.79 by 10.79 Å at 120° (1.01 nm²) that is 27.5 Å high.", "dft": "Plane-wave PAW DFT in our DFT code, with a cutoff of 510 eV (around which the plane waves fade out), a 3×3 mesh of k-points shifted from Γ by 0.5 and 0.5 of a step, Gaussian smearing of 0.2 eV and a dipole correction. Each gas is one molecule in a box, at the same cutoff. Structures were converged on r²SCAN+rVV10's own forces, to 0.03 eV/Å unless a doubt says otherwise, by our optimiser, in which a learned potential only chooses the next point. Each energy is then a single point with a search for lower electronic states, magnetic ones included. The values in rev-vdW-DF2 and RPBE are such single points on r²SCAN+rVV10's structures, and not those methods' own minima or saddles. RPBE has no dispersion term, so can put a state that dispersion binds, as it does a large adsorbed molecule, far too high.", "search": "Paths were searched with the potential PET-MAD (PET-MAD-S 1.6, learned from r²SCAN without spin), with D3(BJ) added. From 8 choices of reacting atoms it relaxed 224 poses with the bonds half made, tried to climb from 32 of them to saddles, and drove the bonds from 20 other starts, and found 45 paths, repeats included. The choices were of these sorts: over one Ru atom; with the molecule's W brought to a Ru atom bonded to nine Ru, and its Cl to a Ru atom bonded to nine Ru; with only the ligand brought to a Ru atom bonded to nine Ru. A second learned potential made 187 further searches for saddles and relaxed 200 poses of the adsorbed gas. 8 of the lowest paths were then tried in DFT. The record gives one that runs downhill from the gas if there is one, and otherwise the lowest, preferring those without side reactions. Each saddle has a negative curvature in DFT, and was followed down on both sides. A lower path, or another reaction altogether, may exist. Any barrier between the gas and the path's start wasn't searched for in DFT.", "zero_point_terms": "They are harmonic, from the vibrations of 7 atoms at and around the reacting bonds, with all the others held. Each is for r²SCAN+rVV10's own states, and needn't suit a method whose value is between others.", "warnings": "The optimiser's points go through the program's interface for dynamics, which can warn of a trajectory's energy whenever the search jumps to an unrelated structure. A real change of electronic state at a given structure shows against its single point, and is then listed as a doubt."}, "known_errors": ["This sort of step missed our check against measurements. Against 10 barriers from the gas to the dissociation of H₂, CH₄ and NH₃ on elemental metals, derived from experiments, r²SCAN+rVV10 was off by 0.34 eV on average (55% of their mean size), and too low in 9. Of 24 differences over 0.3 eV between those cases, r²SCAN+rVV10 had the right sign in 24, and was off by 0.26 eV (35%) on average. Most of the references are for a rigid face, where ours relaxes. That of H₂ on Ru is on the way in from the gas, where ours is a later saddle. No precursor was checked.", "In 97 random steps of this kind, searched with one potential, a second search with twice the tries found a path more than 0.1 eV lower, or one with no barrier, in 16, where barriers averaged 0.9 eV. Three slower ones hadn't ended, and neither search can find a mechanism that wasn't among its routes.", "On our structures, mostly of non-metals, VASP's single points repeated 133 of r²SCAN+rVV10's barriers to 0.008 eV on average (1% of their mean size), and 159 reaction energies to 0.012 eV (1%). A finer k-mesh moved such values by under 0.01 eV on average (under 1%), and by 0.17 eV at most.", "Energies are electronic ones, extrapolated to no smearing, with no zero-point, thermal or entropy terms and no spin–orbit coupling. They hold for this slab and coverage, and the slab's size wasn't varied for this case."], "doubts": ["Some of these results are doubtful; see the notes after them."], "reacting_bonds": {"site_and_mechanism": "with only the ligand brought to a Ru atom bonded to nine Ru", "bonds_to_break": ["W65–Cl67"], "pairs_that_the_search_drew_together": ["Cl67–Ru55"]}, "outcome": "One saddle was found on the path.", "values": [{"quantity": "barrier", "definition": "The energy of the saddle less that of the path's start.", "eV": {"r²SCAN+rVV10": 0.18, "rev-vdW-DF2": 0.17, "RPBE": 0.14}, "agreement": "The slab's 2 methods with dispersion span 0.01 eV, or 6% of r²SCAN+rVV10's value.", "zero_point_term_to_add_eV": {"r²SCAN+rVV10": -0.01}}, {"quantity": "saddle's energy from the gas", "definition": "The energy of the saddle less that of the reactants apart. It's negative where the saddle lies below the gas's level.", "eV": {"r²SCAN+rVV10": -5.16, "rev-vdW-DF2": -4.55, "RPBE": -2.31}, "agreement": "The slab's 2 methods with dispersion agree on the sign, and span 0.61 eV, or 12% of r²SCAN+rVV10's value. RPBE, without dispersion, has the same sign as r²SCAN+rVV10.", "zero_point_term_to_add_eV": {"r²SCAN+rVV10": 0.01}}, {"quantity": "reverse barrier, with further reactions", "definition": "The energy of the saddle less that of the path's end. It isn't that of the equation as written, since other bonds have changed too (in the path's end, Ru49–Cl70, Ru51–W65, Ru52–W65, Ru52–Cl70, Ru63–W65 and Ru64–Cl70 formed, and W65–Cl70 parted).", "eV": {"r²SCAN+rVV10": 0.85, "rev-vdW-DF2": 0.84, "RPBE": 0.74}, "agreement": "The slab's 2 methods with dispersion span 0.01 eV, or 1% of r²SCAN+rVV10's value.", "zero_point_term_to_add_eV": {"r²SCAN+rVV10": -0.01}}, {"quantity": "adsorption energy", "definition": "The energy of the path's start less that of the reactants apart. It's negative where the gas binds, before it reacts. Only places near the reacting sites were searched.", "eV": {"r²SCAN+rVV10": -5.34, "rev-vdW-DF2": -4.73, "RPBE": -2.45}, "agreement": "The slab's 2 methods with dispersion agree on the sign, and span 0.61 eV, or 11% of r²SCAN+rVV10's value. RPBE, without dispersion, has the same sign as r²SCAN+rVV10.", "zero_point_term_to_add_eV": {"r²SCAN+rVV10": 0.03}}, {"quantity": "reaction energy, with further reactions", "definition": "The energy of the path's end less that of the reactants apart. It's negative where the step releases energy. The product is the minimum in which this path ends, and may not be the lowest. It isn't that of the equation as written, since other bonds have changed too (in the path's end, Ru49–Cl70, Ru51–W65, Ru52–W65, Ru52–Cl70, Ru63–W65 and Ru64–Cl70 formed, and W65–Cl70 parted).", "eV": {"r²SCAN+rVV10": -6.01, "rev-vdW-DF2": -5.4, "RPBE": -3.04}, "agreement": "The slab's 2 methods with dispersion agree on the sign, and span 0.61 eV, or 10% of r²SCAN+rVV10's value. RPBE, without dispersion, has the same sign as r²SCAN+rVV10.", "zero_point_term_to_add_eV": {"r²SCAN+rVV10": 0.02}}, {"quantity": "reaction energy to the lowest product found", "definition": "The same equation's energy, to the lowest product of a separate search over sites and conformers, which a learned potential proposed and DFT relaxed. No path to that product was calculated. This case's series take this value. Its route or site, before it relaxed: over one Ru atom. In it W65 is bonded to Cl67, Ru60, Cl70, Cl69, Cl68, Ru64 and Ru61; Cl66 is bonded to Ru55, Ru50 and Ru51.", "eV": {"r²SCAN+rVV10": -5.91, "rev-vdW-DF2": -5.34, "RPBE": -3.07}, "agreement": "The slab's 2 methods with dispersion agree on the sign, and span 0.57 eV, or 10% of r²SCAN+rVV10's value. RPBE, without dispersion, has the same sign as r²SCAN+rVV10."}], "rate_constants": {"about": "log₁₀ of rates in s⁻¹ over one saddle at one site, by harmonic transition-state theory. Each takes its method's energies, and r²SCAN+rVV10's quantum vibrations of the atoms that the zero-point terms cover, with those under 50 cm⁻¹ raised to that. The spread is that of the methods with dispersion. It isn't the whole error, since tunnelling, other paths, anharmonic motion and the other atoms' entropy are left out. None is given where a barrier is too low for the theory, or from a molecule that the method binds by under 3kT. They haven't been checked against measurements, and aren't rates of growth or etching.", "tables": [{"of": "From the path's start over the saddle. The molecule can desorb instead, so this doesn't rank gases by how readily they react.", "rates": [{"celsius": 100, "log10_per_second": {"r²SCAN+rVV10": 10.4, "rev-vdW-DF2": 10.5, "RPBE": 10.8}, "spread_in_decades": 0.1}, {"celsius": 200, "log10_per_second": {"r²SCAN+rVV10": 10.9, "rev-vdW-DF2": 11.0, "RPBE": 11.2}, "spread_in_decades": 0.1}, {"celsius": 300, "log10_per_second": {"r²SCAN+rVV10": 11.2, "rev-vdW-DF2": 11.3, "RPBE": 11.5}, "spread_in_decades": 0.1}, {"celsius": 400, "log10_per_second": {"r²SCAN+rVV10": 11.5, "rev-vdW-DF2": 11.5, "RPBE": 11.7}, "spread_in_decades": 0.0}]}]}, "notes": ["In the potential, 3 of the 45 paths that were found reached the product with no saddle."], "states": {"about": "All of these are r²SCAN+rVV10's, unless a key names another method. An atom's number is its place in the cell, and a bonded neighbour is any atom within about 1.3 times the sum of the covalent radii, which at a saddle can be a mere contact. Energies count from the surface before the step, with any arriving gas far away. An imaginary wavenumber is from DFT's curvature along a direction that the optimiser's model gave, so its size is a lower limit. Atoms' moments are Hirshfeld's. Where a molecule has no bound empty level, its LUMO is a state of its box. A d band's centre is taken from 10 eV below the Fermi level to 5 eV above. The dipole is the whole cell's, and is positive where its positive end is on top.", "in_order": [{"state": "the surface before the step", "is": "a minimum", "bonded_neighbours_Å": {"Ru55": "9 Ru at 2.57 to 2.70"}, "bader_charges_e": {"Ru55": -0.06}, "work_function_eV": 5.15, "d_band_centres_from_the_fermi_level_eV": {"Ru55": -1.65}, "dipole_e_Å": 0.02}, {"state": "the arriving gas", "is": "a molecule of WCl₅", "lengths_Å": {"W65–Cl67": 2.24}, "bonded_neighbours_Å": {"W65": "Cl70 2.23, Cl69 2.23, Cl67 2.24, Cl68 2.31, Cl66 2.31", "Cl67": "W65 2.24"}, "bader_charges_e": {"W65": 2.25, "Cl67": -0.43}, "moments_muB": {"molecule": 1.0, "W65": 0.74}, "homo_lumo_gap_eV": {"r²SCAN+rVV10": 0.53}}, {"state": "the path's start", "is": "a minimum", "energy_eV": -5.34, "lengths_Å": {"W65–Cl67": 2.56, "Cl67–Ru55": 2.48}, "bonded_neighbours_Å": {"Ru55": "Cl67 2.48, 9 Ru at 2.56 to 2.77", "W65": "Cl69 2.34, Cl66 2.38, Cl70 2.38, Cl68 2.55, Cl67 2.56, Ru51 2.47, Ru52 2.85, Ru56 2.87", "Cl67": "Ru55 2.48, Ru50 2.59, W65 2.56"}, "bader_charges_e": {"Ru55": 0.09, "W65": 1.66, "Cl67": -0.51, "sum over the atoms from the gas": -0.9}, "moments_muB": {"cell": 0.61, "Ru55": 0.03, "W65": 0.82, "Cl67": 0.02}, "work_function_eV": 5.55, "dipole_e_Å": -0.23, "other_bonds_since_the_reactants": "Ru50–Cl67, Ru51–W65, Ru52–W65, Ru52–Cl70, Ru56–W65, Ru56–Cl66, Ru62–Cl68 and Ru63–Cl68 formed"}, {"state": "the saddle", "is": "a saddle", "energy_eV": -5.16, "lengths_Å": {"W65–Cl67": 3.12, "Cl67–Ru55": 2.44}, "imaginary_wavenumber_per_cm": 119, "bonded_neighbours_Å": {"Ru55": "Cl67 2.44, 9 Ru at 2.57 to 2.76", "W65": "Cl69 2.32, Cl70 2.34, Cl66 2.38, Cl68 2.57, Ru51 2.44, Ru56 2.80, Ru52 2.88", "Cl67": "Ru55 2.44, Ru50 2.46"}, "bader_charges_e": {"Ru55": 0.1, "W65": 1.61, "Cl67": -0.5, "sum over the atoms from the gas": -0.94}, "moments_muB": {"cell": 0.49, "Ru55": 0.02, "W65": 0.79, "Cl67": 0.0}, "work_function_eV": 5.39, "dipole_e_Å": -0.14, "other_bonds_since_the_reactants": "Ru50–Cl67, Ru51–W65, Ru52–W65, Ru52–Cl70, Ru56–W65, Ru56–Cl66, Ru62–Cl68 and Ru63–Cl68 formed"}, {"state": "the path's end", "is": "a minimum", "energy_eV": -6.01, "lengths_Å": {"W65–Cl67": 4.23, "Cl67–Ru55": 2.48}, "bonded_neighbours_Å": {"Ru55": "Cl67 2.48, 9 Ru at 2.59 to 2.75", "W65": "Ru51 2.24, Ru52 2.59, Ru63 2.83, Cl69 2.32, Cl68 2.37, Cl66 2.43", "Cl67": "Ru54 2.44, Ru50 2.48, Ru55 2.48"}, "bader_charges_e": {"Ru55": 0.09, "W65": 1.46, "Cl67": -0.46, "sum over the atoms from the gas": -1.05}, "work_function_eV": 5.28, "dipole_e_Å": -0.08, "other_bonds_since_the_reactants": "Ru49–Cl70, Ru50–Cl67, Ru51–W65, Ru52–W65, Ru52–Cl70, Ru54–Cl67, Ru56–Cl66, Ru63–W65 and 2 more formed, and W65–Cl70 parted"}]}, "structures": {"about": "Positions in Å of the reacting groups and the atoms that hold them, with the vacuum along +z. The slab is periodic in its plane, so two bonded atoms may be printed a cell apart. The minima and saddles are r²SCAN+rVV10's.", "the path's start": "Ru49 -4.06 10.14 12.30; Ru50 0.02 3.14 12.33; Ru51 -1.35 5.46 12.21; Ru52 -2.72 7.82 12.42; Ru54 2.72 3.10 12.29; Ru55 1.38 5.41 12.32; Ru56 0.01 7.82 12.42; Ru62 -2.72 3.14 12.33; Ru63 -4.08 5.41 12.32; Ru64 -5.43 7.81 12.30; W65 -1.37 6.40 14.49; Cl66 0.32 8.04 14.78; Cl67 0.42 4.58 14.44; Cl68 -3.15 4.57 14.45; Cl69 -1.37 5.92 16.79; Cl70 -3.07 8.05 14.78", "the saddle": "Ru49 -4.06 10.13 12.29; Ru50 0.02 3.13 12.31; Ru51 -1.33 5.45 12.24; Ru52 -2.72 7.82 12.41; Ru54 2.70 3.11 12.30; Ru55 1.37 5.42 12.32; Ru56 0.01 7.83 12.43; Ru62 -2.72 3.15 12.33; Ru63 -4.08 5.41 12.32; Ru64 -5.43 7.81 12.30; W65 -1.29 6.42 14.48; Cl66 0.41 8.06 14.79; Cl67 0.88 4.19 14.37; Cl68 -3.10 4.60 14.45; Cl69 -1.01 5.72 16.67; Cl70 -3.02 7.97 14.81", "the path's end": "Ru49 -4.06 10.11 12.28; Ru50 0.00 3.12 12.32; Ru51 -1.30 5.36 12.37; Ru52 -2.73 7.88 12.42; Ru54 2.70 3.12 12.31; Ru55 1.36 5.43 12.32; Ru56 -0.01 7.81 12.34; Ru62 -2.70 3.07 12.30; Ru63 -4.10 5.42 12.40; Ru64 -5.44 7.80 12.32; W65 -2.13 6.19 14.29; Cl66 -0.45 7.90 14.74; Cl67 1.40 3.85 14.23; Cl68 -4.22 5.22 14.81; Cl69 -1.25 5.19 16.18; Cl70 -4.17 8.71 14.28"}, "notes_on_the_results": {"doubts": ["By the path's end, Ru49–Cl70, Ru51–W65, Ru52–W65, Ru52–Cl70, Ru63–W65 and Ru64–Cl70 formed, and W65–Cl70 parted too. The equation doesn't show that, and the energies include it."]}, "run_times": ["search for the step's paths with the learned potential PET-MAD and D3(BJ) (70 atoms): 935 s on 16 vCPUs (Intel Xeon).", "first guesses at the step's saddles with the learned potential PET-MAD and D3(BJ) (70 atoms): 201 s on 16 vCPUs (AMD EPYC).", "searches for saddles and their ends with a learned potential, and not DFT, 3 runs (70 atoms): 22 to 73 s each on one shared H100.", "turning groups about their bonds, with no energies: 2 s on 4 vCPUs (AMD EPYC).", "relaxations with a learned potential, and not DFT, 2 runs (70 atoms): 16 to 30 s each on one shared H100.", "checks of the proposed structures with the learned potential PET-MAD and D3(BJ), 2 runs (70 atoms): 30 to 119 s each on 8 vCPUs (AMD EPYC).", "r²SCAN+rVV10 relaxation in our DFT code, with the learned potential PET-MAD choosing the steps (64 atoms): 90 s on 16 vCPUs (AMD EPYC).", "r²SCAN+rVV10 single point in our DFT code, with a search for lower electronic states (64 atoms): 800 s on 16 vCPUs (Intel Xeon).", "r²SCAN+rVV10 relaxation of a molecule in our DFT code, with the learned potential PET-MAD choosing the steps (6 atoms): 114 s on 8 vCPUs (AMD EPYC).", "r²SCAN+rVV10 single point of a molecule in our DFT code, with a search for lower electronic states (6 atoms): 55 s on 8 vCPUs (AMD EPYC).", "r²SCAN+rVV10 search for saddles and their ends in our DFT code, with the learned potential PET-MAD choosing the steps (70 atoms): 12,236 s on 32 vCPUs (AMD EPYC).", "r²SCAN+rVV10 single point in our DFT code, with a search for lower electronic states, 11 runs (70 atoms): 325 to 811 s each on 32 vCPUs (AMD EPYC, Intel Xeon).", "r²SCAN+rVV10 relaxation in our DFT code, with the learned potential PET-MAD choosing the steps, 8 runs (70 atoms): 476 to 957 s each on 32 vCPUs (AMD EPYC, Intel Xeon).", "search for the lowest product with the learned potential PET-MAD and D3(BJ) (70 atoms): 227 s on 16 vCPUs (Intel Xeon).", "rev-vdW-DF2 single point in our DFT code, with a search for lower electronic states (70 atoms): 199 s on 32 vCPUs (Intel Xeon).", "RPBE single point in our DFT code, with a search for lower electronic states (70 atoms): 179 s on 32 vCPUs (AMD EPYC).", "rev-vdW-DF2 single point of a molecule in our DFT code, with a search for lower electronic states (6 atoms): 60 s on 8 vCPUs (AMD EPYC).", "RPBE single point of a molecule in our DFT code, with a search for lower electronic states (6 atoms): 35 s on 8 vCPUs (AMD EPYC).", "rev-vdW-DF2 single point in our DFT code, with a search for lower electronic states (64 atoms): 385 s on 16 vCPUs (AMD EPYC).", "RPBE single point in our DFT code, with a search for lower electronic states (64 atoms): 439 s on 16 vCPUs (Intel Xeon).", "rev-vdW-DF2 single points on 3 structures in our DFT code, with a search for lower electronic states (70 atoms): 610 s on 32 vCPUs (AMD EPYC).", "RPBE single points on 3 structures in our DFT code, with a search for lower electronic states (70 atoms): 526 s on 32 vCPUs (AMD EPYC).", "r²SCAN+rVV10 force constants by finite differences in our DFT code, 2 runs (64 to 70 atoms): 226 to 1,464 s each on 16 vCPUs (AMD EPYC).", "r²SCAN+rVV10 force constants by finite differences in our DFT code (6 atoms): 316 s on 8 vCPUs (AMD EPYC).", "r²SCAN+rVV10 force constants by finite differences in our DFT code, 2 runs (70 atoms): 1,886 to 2,034 s each on 32 vCPUs (AMD EPYC)."]}